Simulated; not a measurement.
{"formula": "C10H24BrN2NaO5", "space_group": "C2", "property": "orbital make-up of the electronic states", "method": {"name": "r²SCAN+rVV10, with Löwdin's projections of the states", "program": "our DFT code", "known_error": "In our tests on 61 crystals, our DFT code and VASP agreed within 0.05 eV on a centre and 1 point on a share nine times in ten, but another choice of orbitals often changes a share by 10 to 60% of itself, and typically moves a centre by 0.1 eV, or by 0.3 for an early metal's d and 0.7 for a metal's p."}, "notes": ["Our DFT code projects the states on free atoms' orbitals, made orthogonal by Löwdin's method, and our own script averages over energy, so counts and shares are approximate.", "A shell's centre is the mean energy of the middle 80% of its filled states, over all its element's atoms, and its marks are the means around their 10% and 90% points. Its count includes its share of the bonds, so a formally empty shell has one too.", "What a shell has below the lowest energy that is counted, as in the 2s bands of N, O and F, is left out, so its count can be short.", "Energies are from the valence-band top, and states are counted down to −12 eV. A shell may have gaps between its marks, so its centre is a mean and needn't be a level. Weight in a distant band can pull a mark far out, and the centre too.", "The shares of the highest filled and the lowest empty state are means over any states that are degenerate with them. Those within 0.3 eV can differ, since a flatter band nearby can outweigh that state.", "The rest of the states lies in shells that aren't named, such as most elements' outer s, or in no orbital, as between the atoms. Most metals' empty p shells aren't projected on, so their neighbours' counts and shares take in part of that weight.", "These states are calculated without spin–orbit coupling, which would split Br 4p.", "The remaining notes are on the crystal's structure and ground state.", "The gap in r²SCAN+rVV10 is typically 20 to 30% too narrow, by our tests."], "values": {"filled_shells": {"C 2p": {"electrons_per_atom": 2.8, "centre_eV": -5.18, "lower_mark_eV": -8.0, "upper_mark_eV": -3.3}, "O 2p": {"electrons_per_atom": 4.8, "centre_eV": -2.62, "lower_mark_eV": -6.5, "upper_mark_eV": -0.4}, "N 2p": {"electrons_per_atom": 2.4, "centre_eV": -6.03, "lower_mark_eV": -8.1, "upper_mark_eV": -3.8}, "H 1s": {"electrons_per_atom": 0.6, "centre_eV": -5.27, "lower_mark_eV": -8.8, "upper_mark_eV": -3.7}, "Br 4p": {"electrons_per_atom": 5.7, "centre_eV": -0.1, "lower_mark_eV": -0.3, "upper_mark_eV": 0.0}}, "shares_within_0.3_eV_of_the_valence_band_top_percent": {"Br 4p": 84, "O 2p": 9, "C 2p": 5, "H 1s": 1, "the rest": 2}, "shares_within_0.3_eV_of_the_conduction_band_bottom_percent": {"C 2p": 43, "O 2p": 28, "H 1s": 15, "N 2p": 1, "the rest": 14}, "shares_of_the_highest_filled_state_percent": {"Br 4p": 90, "C 2p": 8, "O 2p": 1, "the rest": 1}, "shares_of_the_lowest_empty_state_percent": {"C 2p": 26, "H 1s": 22, "O 2p": 14, "the rest": 38}}, "structure": {"cell": {"a": 8.939, "b": 6.441, "c": 12.957, "beta": 104.75}, "sites": [["Na", "2a", 0, 0.0001, 0], ["C", "4c", 0.0826, 0.5277, 0.3559], ["C", "4c", 0.0776, 0.7439, 0.7795], ["C", "4c", 0.115, 0.3606, 0.7835], ["C", "4c", 0.1886, 0.5663, 0.6459], ["C", "4c", 0.226, 0.7986, 0.8641], ["O", "2a", 0, 0.6392, 0], ["O", "4c", 0.1549, 0.1922, 0.1282], ["O", "4c", 0.2119, 0.9559, 0.9181], ["N", "4c", 0.0776, 0.5498, 0.7147], ["H", "4c", -0.0138, 0.7247, 0.8205], ["H", "4c", 0.0339, 0.3483, 0.833], ["H", "4c", 0.0477, 0.871, 0.7219], ["H", "4c", 0.092, 0.5506, 0.0206], ["H", "4c", 0.1025, 0.2277, 0.73], ["H", "4c", 0.0858, 0.3892, 0.4048], ["H", "4c", 0.1092, 0.6662, 0.4054], ["H", "4c", 0.1627, 0.5126, 0.3056], ["H", "4c", 0.1776, 0.4252, 0.5982], ["H", "4c", 0.1572, 0.7022, 0.5948], ["H", "4c", 0.2325, 0.3742, 0.8324], ["H", "4c", 0.1957, 0.0818, 0.3022], ["Br", "2b", 0, 0.046, 0.5]], "relaxed_in": "r²SCAN+rVV10", "starting_structure": "a measured one from the Crystallography Open Database"}, "ground_state": {"method": "r²SCAN+rVV10", "program": "our DFT code", "energy_above_hull_meV_per_atom": 121, "magnetic_order": "none"}, "notes_on_the_results": {"notes": ["The remaining notes are on the crystal's structure and ground state.", "Its volume ends 6% smaller than in the measured structure from which it began. The calculation leaves out thermal and zero-point expansion."]}, "run_times": {"this_property": ["Our DFT code, r²SCAN+rVV10 single point with density of states (43 atoms, 75 k-points, 605-point k-mesh for the density of states): 83 s on 16 vCPUs (AMD EPYC)."]}}